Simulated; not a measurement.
{"formula": "In10GaSn4", "space_group": "I4/m", "property": "Mössbauer parameters", "of": {"nucleus": "119Sn"}, "method": {"name": "r²SCAN", "program": "dft", "known_error": "In our tests its isomer shifts missed 27 measured ones by 0.12 mm/s on average, and its splittings were typically a quarter off, and too large for tin(II)."}, "notes": ["The parameters are for atoms at rest. Velocities are for the γ ray of 23.87 keV. The splitting has the sign of eQVzz, for the excited level's tabulated quadrupole moment Q of −132 mb (Stone, IAEA, INDC(NDS)-0833, 2021).", "The isomer shift is against CaSnO₃ or SnO₂, from the density at the nucleus by a straight line that is fitted to the measured shifts of 27 sites. How well it ranks similar crystals hasn't been tested.", "Spin–orbit coupling is left out, which can move the gradients at and beside In and Sn. In our tests it moved some heavy elements' by next to nothing, and Bi's in Bi₂Se₃ by over half.", "The remaining notes are on the crystal's structure and ground state.", "r²SCAN puts grey tin, the reference for Sn, about 0.1 eV per atom too far below white tin, the metal (against the real difference in Mehl et al., arXiv:2010.07168). So a metal's formation energy can be about 0.1 eV too high for each Sn atom, as our fit to measured intermetallics also finds, with a wide scatter. That changes its energy above the hull only where elemental Sn is a competing phase."], "structure": {"cell": {"a": 11.112, "c": 7.201}, "sites": [["In", "4d", 0, 0.5, 0.25], ["In", "16i", 0.0964, 0.1922, 0.2387], ["Ga", "2a", 0, 0, 0], ["Sn", "8h", 0.2024, 0.3993, 0]], "relaxed_in": "r²SCAN", "starting_structure": "a calculated one from the Alexandria database"}, "values": {"sites": {"Sn": {"isomer_shift_mm_per_s": 2.3, "quadrupole_splitting_mm_per_s": 0.1, "Vzz_1e21_V_per_m2": -1.21, "asymmetry": 0.1, "Vzz_axis": "at right angles to c"}}}, "ground_state": {"method": "r²SCAN", "program": "dft", "energy_above_hull_meV_per_atom": 48, "magnetic_order": "none"}, "notes_on_the_results": {"notes": ["At Sn, a coarser mesh of k-points changes the quadrupole splitting by 0.01 mm/s.", "By Löwdin's projections, Sn's valence shell holds 1.37 s and 2.66 p electrons, of which the p orbital along the axis of Vzz holds 0.90 electrons, and the two across it 0.88 each on average. These counts move charge from anions to cations, so they compare only between sites with like neighbours, and to about 0.03 electron. In our tests an imbalance of under 0.2 electron followed the gradient poorly. In a few test crystals an s electron was worth about +3.6 mm/s of shift, and a p electron −0.4."]}, "run_times": {"this_property": ["r²SCAN single point with electric field gradients, 2 runs (15 atoms): 8 s (256 k-points) and 29 s (500 k-points) on 16 vCPUs.", "r²SCAN single point (15 atoms, 256 k-points): 13 s on 16 vCPUs (AMD EPYC).", "Together these used 13 vCPU-minutes."]}}